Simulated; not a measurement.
{"formula": "Rb2K3NpS6", "space_group": "C2/m", "property": "Mössbauer parameters", "of": {"nucleus": "237Np"}, "method": {"name": "r²SCAN+rVV10", "program": "dft", "known_error": "In our tests its isomer shifts missed 6 measured ones by 6 mm/s on average, of a range of 92."}, "notes": ["The parameters are for atoms at rest. They are calculated with harder PAW data than usual. Velocities are for the γ ray of 59.54 keV. The coupling is eQVzz, for the ground level's tabulated quadrupole moment Q of +3886 mb (Stone, IAEA, INDC(NDS)-0833, 2021).", "The isomer shift is against NpAl₂, from the density at the nucleus by a straight line that is fitted to the measured shifts of 6 sites. So few sites, of which only one is in a metal, make the known error itself unsure. The one of Np(VI) was missed by 16 mm/s when it was left out of the fit. We haven't compared this nucleus's calculated couplings with measured ones.", "Spin–orbit coupling is left out, which can move the gradients at and beside Np. In our tests it moved some heavy elements' by next to nothing, and Bi's in Bi₂Se₃ by over half.", "The remaining notes are on the crystal's structure and ground state.", "With spin–orbit coupling a gap in r²SCAN+rVV10 is usually too narrow, so it needn't be nearer the real one than the gap without."], "caution": "The crystal's structure or ground state is in some doubt; see the notes after the results.", "structure": {"cell": {"a": 7.861, "b": 13.361, "c": 7.354, "beta": 111.5}, "sites": [["Rb", "4g", 0, 0.1644, 0], ["K", "2c", 0, 0, 0.5], ["K", "4h", 0, 0.3242, 0.5], ["Np", "2b", 0, 0.5, 0], ["S", "4i", 0.3142, 0, 0.2104], ["S", "8j", 0.204, 0.3664, 0.215]], "relaxed_in": "r²SCAN+rVV10", "starting_structure": "a calculated one from the Alexandria database"}, "values": {"sites": {"Np": {"isomer_shift_mm_per_s": -48, "quadrupole_coupling_mm_per_s": null}}}, "ground_state": {"method": "r²SCAN+rVV10", "program": "dft", "energy_above_hull_meV_per_atom": 137, "magnetic_order": "none"}, "notes_on_the_results": {"notes": ["At Np the calculation gives a quadrupole coupling eQVzz of −6.86 mm/s, from Vzz = −3.50 at 66° to its shortest bond (to S) and η = 0.17, with Vzz in 10²¹ V/m².", "No quadrupole coupling is given as a value, since the f shell may be partly filled, and this calculation can't be relied on for which of its orbitals are filled.", "The remaining notes are on the crystal's structure and ground state.", "At its size, the gap in r²SCAN+rVV10 is typically 20 to 40% too narrow, by our tests, and can be under half the real one."]}, "run_times": {"this_property": ["r²SCAN+rVV10 single point with electric field gradients (12 atoms, 5×5×5 k-mesh, 800 eV cutoff): 1.7 min on 16 vCPUs (Intel Xeon)."]}}